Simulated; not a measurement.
{"formula": "PdAs2", "space_group": "Pa-3", "property": "phonon spectrum", "method": {"name": "harmonic phonons by finite displacements in r²SCAN", "program": "The DFT code for the forces and phonopy 4.13 for the interpolation, with our own scripts for the force constants and sums", "known_error": "In our tests on crystals that r²SCAN makes metals without moments, the entropy at 298 K was typically 2% from the measured one and at worst 13% too low (13 crystals), the highest optical frequency at Γ, without any longitudinal shift, typically 4% and at worst 14% (14), and the zone's boundary wasn't tested."}, "notes": ["The force constants are from frozen waves at 4 distinct wavevectors, on a superlattice that is at least 12 Å across.", "The electrons are smeared by 0.15 eV, which weakens any anomaly that comes from the Fermi surface.", "The sums over the modes are given whether or not the crystal survives to each temperature, and leave out anharmonicity, thermal expansion and the electrons' part.", "The k-points can move a metal's low modes far: in our tests a denser mesh raised one by half in one metal, and made a large imaginary one real in another.", "An instability that the Fermi surface causes between the calculated wavevectors could be missed, as could a weak one to a uniform strain.", "The Debye temperature is that of a Debye spectrum with the same mean frequency, and can lie far from the usual one, which rests on the sound waves.", "The dispersion's lines are in the reciprocal axes of the conventional cell, and run from Γ up to the wave that doubles the primitive cell. A point with * is interpolated, which is least sure for the lowest branches, and can make a real mode imaginary."], "caution": "Some of these results are doubtful; see the notes after them.", "values": {"has_imaginary_modes": false, "highest_frequency_cm-1": 279, "optical_frequencies_at_gamma_cm-1": [99, 105, 105, 105, 118, 118, 164, 164, 164, 174, 174, 182, 182, 182, 184, 187, 187, 187, 224, 224, 224, 225, 225, 225, 234, 234, 243, 243, 243, 252, 267, 267, 267], "frequencies_at_zone_boundary_cm-1": {"X": [69, 69, 70, 70, 127, 127, 132, 132, 140, 140, 140, 140, 154, 154, 159, 159, 186, 186, 206, 206, 216, 216, 222, 222, 226, 226, 234, 234, 236, 236, 240, 240, 264, 264, 272, 272], "M": [98, 98, 98, 98, 115, 115, 115, 115, 138, 138, 138, 138, 162, 162, 162, 162, 190, 190, 190, 190, 222, 222, 222, 222, 229, 229, 229, 229, 238, 238, 238, 238, 274, 274, 274, 274], "R": [112, 112, 112, 112, 118, 118, 118, 118, 121, 121, 121, 121, 175, 175, 175, 175, 188, 188, 188, 188, 212, 212, 212, 212, 231, 231, 231, 231, 242, 242, 242, 242, 279, 279, 279, 279]}, "dispersion_cm-1": {"(ζ, 0, 0)": {"ζ = 0": [0, 0, 0, 99, 105, 105, 105, 118, 118, 164, 164, 164, 174, 174, 182, 182, 182, 183, 187, 187, 187, 224, 224, 224, 225, 225, 225, 233, 233, 243, 243, 243, 252, 267, 267, 267], "ζ = 1/4*": [37, 37, 73, 95, 97, 113, 118, 118, 126, 151, 155, 159, 162, 164, 170, 174, 182, 187, 198, 200, 204, 220, 221, 223, 226, 227, 229, 230, 237, 241, 242, 242, 257, 267, 269, 269], "ζ = 1/2": [69, 69, 70, 70, 127, 127, 132, 132, 140, 140, 140, 140, 154, 154, 159, 159, 186, 186, 206, 206, 216, 216, 222, 222, 226, 226, 234, 234, 236, 236, 240, 240, 264, 264, 272, 272]}, "(ζ, ζ, 0)": {"ζ = 0": [0, 0, 0, 99, 105, 105, 105, 118, 118, 164, 164, 164, 174, 174, 182, 182, 182, 183, 187, 187, 187, 224, 224, 224, 225, 225, 225, 233, 233, 243, 243, 243, 252, 267, 267, 267], "ζ = 1/4*": [52, 60, 93, 98, 105, 111, 116, 119, 133, 142, 148, 153, 156, 158, 169, 173, 186, 190, 194, 205, 210, 218, 221, 224, 225, 227, 230, 231, 237, 239, 240, 242, 262, 270, 270, 272], "ζ = 1/2": [98, 98, 98, 98, 115, 115, 115, 115, 138, 138, 138, 138, 162, 162, 162, 162, 190, 190, 190, 190, 222, 222, 222, 222, 229, 229, 229, 229, 238, 238, 238, 238, 274, 274, 274, 274]}, "(ζ, ζ, ζ)": {"ζ = 0": [0, 0, 0, 99, 105, 105, 105, 118, 118, 164, 164, 164, 174, 174, 182, 182, 182, 183, 187, 187, 187, 224, 224, 224, 225, 225, 225, 233, 233, 243, 243, 243, 252, 267, 267, 267], "ζ = 1/4*": [69, 69, 99, 108, 110, 110, 122, 124, 124, 141, 142, 142, 154, 162, 162, 183, 185, 185, 199, 199, 213, 220, 220, 222, 226, 226, 230, 235, 235, 237, 241, 241, 266, 273, 273, 273], "ζ = 1/2": [112, 112, 112, 112, 118, 118, 118, 118, 121, 121, 121, 121, 175, 175, 175, 175, 188, 188, 188, 188, 212, 212, 212, 212, 231, 231, 231, 231, 242, 242, 242, 242, 279, 279, 279, 279]}}, "density_of_states": {"bin_width_cm-1": 20, "percent_of_modes": [0, 0, 1, 2, 6, 8, 10, 9, 7, 9, 8, 23, 5, 11]}, "mean_frequency_cm-1": 184, "mean_frequency_by_element_cm-1": {"Pd": 173, "As": 189}, "debye_temperature_of_the_mean_frequency_K": 353, "widest_gap_cm-1": 9, "branch_groups": [{"branches": 32, "range_cm-1": [0, 243], "kinetic_energy_percent": {"As": 63, "Pd": 37}}, {"branches": 4, "range_cm-1": [252, 279], "kinetic_energy_percent": {"As": 97}}], "zero_point_energy_meV_per_atom": 34.2, "vibrational_free_energy_meV_per_atom": {"50 K": 34, "100 K": 31, "200 K": 15, "298 K": -11, "600 K": -136, "1000 K": -360}, "vibrational_entropy_J_per_K_mol_atoms": {"50 K": 2.1, "100 K": 8.8, "200 K": 21.5, "298 K": 30.4, "600 K": 47.2, "1000 K": 59.8}, "isochoric_heat_capacity_J_per_K_mol_atoms": {"50 K": 5.2, "100 K": 14.4, "200 K": 21.4, "298 K": 23.2, "600 K": 24.5, "1000 K": 24.8}, "isochoric_specific_heat_at_298_K_J_per_g_K": 0.272, "mean_on_site_force_constant_N_per_m": {"Pd": 207, "As": 174}, "rms_displacement_along_one_axis_at_298_K_Å": {"Pd": 0.063, "As": 0.069}, "rms_displacement_along_one_axis_at_0_K_Å": {"Pd": 0.033, "As": 0.037}}, "structure": {"cell": {"a": 6.028}, "sites": [["Pd", "4a", 0, 0, 0], ["As", "8c", 0.3841, 0.3841, 0.3841]], "relaxed_in": "r²SCAN", "starting_structure": "a measured one from the Crystallography Open Database"}, "ground_state": {"method": "r²SCAN", "program": "dft", "energy_above_hull_meV_per_atom": 0, "magnetic_order": "none"}, "notes_on_the_results": {"notes": ["The zone's boundary is listed only where a wave doubles the cell. The softest mode there has 62% of its kinetic energy on As and 38% on Pd, and moves the atoms mostly across the wavevector.", "It's calculated as a metal, without LO–TO splitting, so if the real crystal has a gap, the top of each band of modes may be too low."]}, "run_times": {"this_property": ["r²SCAN single point (12 atoms, 432 k-points): 28 s on 4 vCPUs (Intel Xeon).", "r²SCAN single point, 16 runs: from 34 s (12 atoms, 432 k-points) to 3.9 min (24 atoms, 216 k-points) on 16 vCPUs, summing to 35 min.", "phonopy, phonon spectrum and thermal properties from given force constants (12 atoms): 1 s on 4 vCPUs (Intel Xeon).", "phonopy, phonon density of states from given force constants (12 atoms): 1 s on 4 vCPUs (Intel Xeon).", "phonopy, phonon dispersion from given force constants (12 atoms): 1 s on 4 vCPUs (Intel Xeon).", "Together these used 9.3 vCPU-hours."]}}